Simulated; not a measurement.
{"formula": "ZrSiSe", "space_group": "P4/nmm", "property": "surface energy and work function", "of": {"face": "(0 0 1)", "termination": "Se, with Zr at 1.05 Å beneath it as cut"}, "method": {"name": "r²SCAN on a slab", "program": "dft", "known_error": "In our r²SCAN tests, work functions were 0.2 eV too low on average and up to 0.7 (37 faces of 16 crystals), and five elements' mean surface energies within 21% of measurement; compounds' are untested."}, "notes": ["The surface stress is rough: in our test on one face of a metal, it went from 0.8 to 1.9 N/m with the mesh and the thickness.", "The cut breaks 15.4 Zr–Se (3.31 Å) bonds per nm², for the two new faces together.", "The slab is bare and stoichiometric. A learned potential (PET-OMat) chose its cut and starting positions, from which r²SCAN relaxed it. A reconstruction may have been missed, and no other thickness was tried."], "caution": "Some of these results are doubtful; see the notes after them.", "values": {"surface_energy_J_per_m2": 0.15, "work_function_eV": 4.85, "tensile_surface_stress_averaged_over_directions_N_per_m": 1.8, "outer_atoms_move_out_from_slab_middle_A": {"Se": 0.06}}, "structure": {"origin_choice": 2, "cell": {"a": 3.604, "c": 8.681}, "sites": [["Zr", "2c", 0.25, 0.25, 0.2485], ["Si", "2a", 0.75, 0.25, 0], ["Se", "2c", 0.25, 0.25, 0.6301]], "relaxed_in": "r²SCAN", "starting_structure": "a measured one from the Crystallography Open Database", "slab": {"atoms": 12, "thickness_A": 17.4, "surface_cell": {"a": 3.6, "b": 3.6, "gamma": 90.0}}}, "ground_state": {"method": "r²SCAN", "program": "dft", "energy_above_hull_meV_per_atom": 0, "magnetic_order": "none"}, "notes_on_the_results": {"notes": ["The surface energy is so low that long-range dispersion forces, which r²SCAN lacks, may add much to it.", "The atoms of so soft a crystal can stay where the learned potential left them, with forces under the limit, so the outer atoms' moves are unsure."]}, "run_times": {"this_property": ["The learned potential PET-OMat, first guess at the structure, which DFT may not use (6 atoms): 7 s on 4 vCPUs (Intel Xeon).", "The learned potential PET-OMat, screening and relaxations of candidate slabs (at most 112 atoms, 12 faces): 95 s on 16 vCPUs (Intel Xeon).", "r²SCAN relaxation in a fixed cell (12 atoms, 100 k-points, cell with vacuum, 5 steps): 13 s on 4 vCPUs (AMD EPYC 9R45).", "r²SCAN single point, 2 runs: 9 s (6 atoms, 1,800 k-points) and 14 s (12 atoms, 225 k-points, cell with vacuum) on 4 vCPUs (AMD EPYC 9R45).", "Together these used 28 vCPU-minutes."]}}